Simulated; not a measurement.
{"formula": "Hf3Ti3CoTe2", "space_group": "P-62m", "property": "plasma frequency and Fermi velocity", "method": {"name": "r²SCAN", "program": "The DFT code and BoltzTraP2 26.3.1", "known_error": "In our tests on 28 metals, its plasma frequencies missed the measured ones by 13% in the median and were mostly too high, most of all in the magnets Fe and FeSn, at 1.7 and 2.6 times the measured."}, "notes": ["BoltzTraP2 interpolated the bands from 120 irreducible k-points. The sums over the Fermi surface are at 300 K, without spin–orbit coupling. The plasma frequency is Drude's, unscreened. All electrons are taken to have one mean free path λ, which isn't calculated. Correlations that make electrons heavier are left out."], "caution": "Some of these results are doubtful; see the notes after them.", "structure": {"cell": {"a": 7.529, "c": 3.483}, "sites": [["Hf", "3f", 0.2408, 0, 0], ["Ti", "3g", 0.5973, 0, 0.5], ["Co", "1b", 0, 0, 0.5], ["Te", "2c", "1/3", "2/3", 0]], "relaxed_in": "r²SCAN", "starting_structure": "a calculated one from the Open Quantum Materials Database"}, "values": {"plasma_frequency_eV": 3.03, "rms_fermi_velocity_1e5_m_per_s": 3.26, "resistivity_times_mean_free_path_1e-16_ohm_m2": 17.6, "lowest_plasma_frequency_eV": 1.34, "highest_plasma_frequency_eV": 4.89, "resistivity_times_mean_free_path_along_best_axis_1e-16_ohm_m2": 6.78, "resistivity_times_mean_free_path_along_worst_axis_1e-16_ohm_m2": 87.6}, "ground_state": {"method": "r²SCAN", "program": "dft", "energy_above_hull_meV_per_atom": 55, "magnetic_order": "none"}, "notes_on_the_results": {"notes": ["The plasma frequency is 1.34 eV in the ab plane and 4.89 along c, with a root mean square of 3.03. On their own k-mesh, these sums have 0.63 states per eV and atom at the Fermi level.", "The resistivity times λ is 87.6 × 10⁻¹⁶ Ω m² in the ab plane and 6.78 along c, with a harmonic mean of 17.6.", "Its free electrons move almost only along one direction. Such a metal often opens a gap by a Peierls distortion, which needs a larger cell or less symmetry than the relaxation allows."]}, "run_times": {"this_property": ["r²SCAN single point with band energies, 2 runs (9 atoms, 297 k-points): 44 s (bands at 49 k-points) and 64 s (bands at 120 k-points) on 4 vCPUs (Intel Xeon).", "r²SCAN single point with band energies (9 atoms, 297 k-points, bands at 320 k-points): 17 s on 16 vCPUs (AMD EPYC).", "BoltzTraP2, band interpolation and Boltzmann transport, 2 runs (9 atoms, 9 bands): 4 s (120 irreducible k-points) and 5 s (49 irreducible k-points) on 4 vCPUs (AMD EPYC).", "Together these used 12 vCPU-minutes."]}}